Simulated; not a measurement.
{"formula": "Ba2CuMn(P2O7)2", "space_group": "P1", "property": "magnetic ground state among collinear orders", "method": {"name": "r²SCAN+U (U = 1.7 eV on Mn)", "program": "dft", "known_error": "On oxides and halides with a U in our tests, it told rightly whether a magnet has a net moment or is an antiferromagnet in 158 of 184, missed measured ordered moments by 0.3 μB on average, and gave an order to 10 of 11 that really have none."}, "notes": ["The moments are spins alone, and a site's is that within a sphere whose radius is about 0.4 of its atom's shortest bond.", "A label such as O3 counts that element's sites, in the structure's order.", "r²SCAN binds monovalent Cu in oxides too weakly against divalent Cu and the metal, by about 0.1 eV for each Cu atom in our test against measurement. So it makes Cu₂O unstable against CuO and Cu, though the real one is stable."], "caution": "Some of these results are doubtful; see the notes after them.", "values": {"magnetic_order": "antiferromagnetic", "kind_of_order_is_decided_in_this_method": true, "net_moment_μB_per_formula_unit": 0.0, "site_moments_μB": {"Cu": [0.72, -0.72], "Mn": [4.16, -4.16], "O3": [0.04, -0.04], "O10": [0.05, -0.05], "O11": [0.05, -0.05]}, "list_of_orders": [{"order": "the ground state's order (spins opposed in all of the Cu–Mn pairs at 3.31 Å, none at 4.33 Å, none at 5.86 Å and none at 6.23 Å)", "energy_meV_per_magnetic_atom": -10.5}, {"order": "spins opposed in all of the Cu–Mn pairs at 3.31 Å, none at 4.33 Å, all at 5.86 Å and none at 6.23 Å", "energy_meV_per_magnetic_atom": -10.5}, {"order": "spins opposed in all of the Cu–Mn pairs at 3.31 Å, none at 4.33 Å, none at 5.86 Å and all at 6.23 Å", "energy_meV_per_magnetic_atom": -10.3}, {"order": "spins opposed in all of the Cu–Mn pairs at 3.31 Å, none at 4.33 Å, all at 5.86 Å and all at 6.23 Å", "energy_meV_per_magnetic_atom": -10.3}, {"order": "Cu opposed to Mn (spins opposed in all of the Cu–Mn pairs at 3.31 Å, all at 4.33 Å, all at 5.86 Å and all at 6.23 Å)", "energy_meV_per_magnetic_atom": -3.0}, {"order": "parallel spins", "energy_meV_per_magnetic_atom": 0}]}, "structure": {"cell": {"a": 5.323, "b": 7.368, "c": 7.601, "alpha": 102.77, "beta": 91.19, "gamma": 94.49}, "sites": [["Ba", "1a", 0, 0, 0], ["Ba", "1a", 0.4131, 0.5504, 0.8627], ["Cu", "1a", 0.0175, 0.1287, 0.5338], ["Mn", "1a", 0.4037, 0.3915, 0.3359], ["P", "1a", 0.4993, 0.9597, 0.3369], ["P", "1a", 0.5108, 0.041, 0.7166], ["P", "1a", 0.9116, 0.5077, 0.1421], ["P", "1a", 0.9271, 0.5929, 0.535], ["O", "1a", 0.1155, 0.444, 0.5313], ["O", "1a", 0.1335, 0.3852, 0.1252], ["O", "1a", 0.2868, 0.1625, 0.7245], ["O", "1a", 0.2967, 0.1044, 0.3478], ["O", "1a", 0.4395, 0.7937, 0.1872], ["O", "1a", 0.4829, 0.894, 0.5247], ["O", "1a", 0.5009, 0.9324, 0.863], ["O", "1a", 0.6585, 0.509, 0.5463], ["O", "1a", 0.6614, 0.3894, 0.1301], ["O", "1a", 0.7634, 0.0599, 0.3359], ["O", "1a", 0.7642, 0.1563, 0.721], ["O", "1a", 0.9219, 0.6282, 0.0048], ["O", "1a", 0.9415, 0.6473, 0.3388], ["O", "1a", 0.9991, 0.7689, 0.6729]], "relaxed_in": "r²SCAN+U (U = 1.7 eV on Mn)", "starting_structure": "a calculated one from the Materials Project"}, "ground_state": {"method": "r²SCAN+U", "program": "dft", "energy_above_hull_meV_per_atom": 5}, "notes_on_the_results": {"notes": ["By their coarse meshes of k-points, the list's energies can be several meV off.", "Spins are opposed in all of the Cu–Mn pairs at 3.32 Å and in none at 4.33 Å. The spins form alternating (1 1 −1) layers, 3.9 Å apart.", "This is the lowest state found from 16 collinear starts. The list's distances and energies, per Cu or Mn atom, are from rougher runs with fewer k-points, on the structure relaxed from parallel spins. With the two compared states relaxed and with the full k-points, this state lies 10.8 meV per Cu or Mn atom below parallel spins. The list leaves out further states, from −7.9 up.", "The crystal has moments on Cu, which has no U, and in our tests on such compounds the gap in r²SCAN+U was typically a third of HSE06's."]}}